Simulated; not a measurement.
{"formula": "TaCuZn2", "space_group": "P4mm", "property": "optical response and colour of a metal", "method": {"name": "r²SCAN", "program": "dft", "known_error": "In our tests on 21 metals, its reflectance near 633 nm missed the measured one by 4 percentage points in the median, but by 19 to 28 in copper, TiN and AuAl₂, and in an earlier test by 38 in VN."}, "notes": ["The spectrum is that of independent particles, without local fields or spin–orbit coupling. The free electrons' damping isn't calculated, but taken as 0.1 eV. The transitions between bands are smeared by 0.1 eV, and their lifetimes, which would smooth peaks and dips, are left out.", "A reflectance is a flat surface's at normal incidence, and the colour is that of its mirror reflection in daylight. They and ε are means over polarisations. The film is free-standing and has that mean ε, and the sunlight is AM1.5G. The sphere is far smaller than the wavelength, and a value for a range is a mean over photon energy. The dip is the lowest clear local minimum from 390 to 750 nm, and its place is only rough.", "r²SCAN puts the filled d bands of Cu too high, so any transitions from them begin too low, in a true metal by some tenths of an eV.", "The lowest plasmon is taken as the first energy at which ε₁ rises through zero with an ε₂ under 2, or under 5 if that zero is sharp. The strongest peak of energy loss can lie far higher. Over 8 eV ε₁ often grazes zero, so the plasmon can be many eV wide, and another zero could have counted. Its energy hasn't been tested against measurement."], "values": {"unscreened_plasma_energy_of_free_electrons_eV": 6.21, "least_unscreened_plasma_energy_over_polarisations_eV": 5.14, "polarisation_of_plasmon_and_onset": "across c", "lowest_plasmon_eV": 16.04, "interband_onset_eV": null, "reflectance_percent": {"450 nm": 49, "550 nm": 47, "633 nm": 44, "650 nm": 44}, "permittivity_at_633_nm": {"ε1": 3.1, "ε2": 13}, "dip_in_reflectance": {"wavelength_nm": 630, "reflectance_percent": 44}, "interband_ε2": {"0.5 eV": 55, "0.75 eV": 41, "1 eV": 26, "1.25 eV": 19, "1.5 eV": 15, "2 eV": 13, "3 eV": 19, "5 eV": 11}, "colour_CIELAB": {"L*": 74, "a*": -2, "b*": -3, "C*": 3}, "sunlight_absorbed_by_an_opaque_piece_percent": 40, "daylight_through_a_10_nm_film_percent": 28, "width_of_hyperbolic_range_eV": 0.0, "absorption_of_a_small_sphere_in_water_um2_per_um3": {"400 to 700 nm": 14, "700 to 1350 nm": 6.4}, "mean_interband_ε2_from_800_to_2500_nm": 31}, "structure": {"cell": {"a": 2.821, "c": 7.14}, "sites": [["Ta", "1a", 0, 0, 0], ["Cu", "1b", 0.5, 0.5, 0.2624], ["Zn", "1a", 0, 0, 0.4777], ["Zn", "1b", 0.5, 0.5, 0.723]], "relaxed_in": "r²SCAN", "starting_structure": "a calculated one from the Alexandria database"}, "ground_state": {"method": "r²SCAN", "program": "dft", "energy_above_hull_meV_per_atom": 87, "magnetic_order": "none"}, "notes_on_the_results": {"notes": ["The free electrons' plasma energy is 6.21 eV (6.7 across c and 5.1 along c). The plasmon is given for light polarised across c, where the crystal conducts best. That polarisation's ε₁ first rises through zero at 1.91 eV, but with an ε₂ of 11 that is too damped to count as a plasmon. The lowest zero that is sharp, or has little loss, is the plasmon at 16.04 eV.", "Up to 8 eV, the mean ε₂ of the transitions between bands has local peaks of 59 at 0.6 eV and 20 at 3.4 eV. For light polarised across c, the ε₂ of the transitions between bands is already over 1 at 0.3 eV, the lowest energy that is looked at, so no onset is given. A clear window, in which it stays under 1 just above the plasmon, is looked for only where the plasmon lies under 5 eV.", "Between 0.5 and 5 eV, a small sphere of it in water absorbs with its most prominent peak at 1.80 eV, where its cross-section for each volume is 16 μm² per μm³ and ε is −3.6 + 11i for the polarisation that absorbs most. By 5 eV that cross-section has risen further, to 51. The sphere's plasmon needs ε₁ near −3.5 and a small ε₂.", "From 1.64 eV to 1.91 eV, ε₁ is negative for one polarisation and positive for another, and that is the widest of several such stretches. But to count as hyperbolic it has to be larger in size than ε₂ in both, and no such range is 0.05 eV wide. Within that stretch it comes nearest at 1.81 eV, where ε is −3.2 + 11i across c and 4.3 + 14i along c."]}, "run_times": {"this_property": ["r²SCAN single point with independent-particle optics (4 atoms, 968 k-points, 484-point k-mesh for the optics, 53 bands, k·p interpolation between the k-points): 56 s on 4 vCPUs (Intel Xeon)."]}}